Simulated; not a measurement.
{"formula": "YCd4O(BO3)3", "space_group": "Cm", "property": "relaxed structure and ground state", "method": {"name": "SCAN", "program": "VASP 6.6.1", "in_general": "The crystal is relaxed with density functional theory in VASP, a plane-wave PAW code, using SCAN, a meta-GGA functional, with spin. DFT starts from a learned potential's guess (PET-MAD or PET-OMat) where that lies near the starting structure, and from the starting structure too where the guess goes far. A few collinear magnetic orders are tried wherever a moment survives, and the relaxation keeps the starting symmetry unless such an order lowers it. All this is at 0 K, for perfectly ordered crystals, without zero-point energy, spin–orbit coupling, a Hubbard U or long-range dispersion forces. VASP gives the energies, forces and stresses, and our own optimiser moves the atoms and the cell, with the stress corrected for the finite cutoff."}, "values": {"volume_Å3_per_atom": 11.83, "density_g_per_cm3": 5.7, "formation_energy_eV_per_atom": -2.252, "band_gap_eV": 2.58, "least_direct_gap_eV": 2.74, "magnetic_order": "none"}, "structure": {"cell": {"a": 7.908, "b": 15.698, "c": 3.483, "beta": 99.95}, "sites": [["Y", "2a", 0.0008, 0, -0.0037], ["Cd", "4b", 0.1403, 0.3881, 0.3348], ["Cd", "4b", 0.2616, 0.1838, 0.6346], ["B", "2a", 0.3698, 0, 0.7062], ["B", "4b", 0.4509, 0.3035, 0.0864], ["O", "2a", 0.1956, 0, 0.5827], ["O", "2a", 0.8235, 0, 0.4232], ["O", "4b", 0.0875, 0.1419, 0.0689], ["O", "4b", 0.2898, 0.3236, 0.8908], ["O", "4b", 0.4559, 0.0763, 0.7672], ["O", "4b", 0.4752, 0.2319, 0.3119]], "relaxed_in": "SCAN", "starting_structure": "a measured one from the Crystallography Open Database", "before_relaxation": {"space_group": "Cm", "cell": {"a": 7.963, "b": 15.793, "c": 3.471, "beta": 100.09}, "sites": [["Y", "2a", 0, 0, 0], ["Cd", "4b", 0.1462, 0.388, 0.3361], ["Cd", "4b", 0.2625, 0.1785, 0.6401], ["B", "2a", 0.374, 0, 0.7052], ["B", "4b", 0.449, 0.302, 0.0752], ["O", "2a", 0.2026, 0, 0.5902], ["O", "2a", 0.8226, 0, 0.4242], ["O", "4b", 0.0844, 0.1422, 0.0782], ["O", "4b", 0.2881, 0.3209, 0.8862], ["O", "4b", 0.4615, 0.0763, 0.7642], ["O", "4b", 0.4723, 0.2302, 0.3012]]}}, "measured": ["Measured at an unlisted temperature: a = 7.963 Å, b = 15.793 Å, c = 3.471 Å and β = 100.09° (Zou et al., Journal of Materials Chemistry, 2012; COD 7208620). The relaxed volume is 0.9% smaller. In the measured cell, the relaxed fractional coordinates put every atom within 0.09 Å of its measured place."], "notes_on_the_results": {"notes": ["Relaxed YCd₄O(BO₃)₃: space group Cm, 18 atoms in the primitive cell, 11.83 Å³ per atom, 5.70 g/cm³", "Neighbours: Y has 6 O at 2.21 to 2.34 Å [YO₆ octahedron, angles 77 to 103°]. Cd1 has 6 O at 2.26 to 2.34 Å [CdO₆ octahedron, angles 79 to 103°]. Cd2 has 7 O (5 at 2.28 to 2.37 and 2 at 2.70 to 2.76 Å) [1 more O at 2.93 Å]. B1 and B2 have 3 O at 1.37 to 1.39 Å. O1 has 1 B at 1.37 Å and 2 Y at 2.28 and 2.34 Å. O2 has 2 Y at 2.21 and 2.23 Å and 2 Cd at 2.26 Å. O3 has 1 B at 1.39 Å, 2 Cd at 2.30 and 2.31 Å and 1 Y at 2.33 Å. O4 and O5 have 1 B at 1.37 to 1.38 Å and 3 Cd at 2.28 to 2.37 Å. O6 has 1 B at 1.37 Å and 4 Cd (2 at 2.29 to 2.31 and 2 at 2.70 to 2.76 Å). The shortest Cd–B distance is 2.73 Å, Cd–Cd 3.46 Å, Y–Y 3.48 Å and Y–Cd 3.71 Å.", "Formation energy: −2.252 eV per atom, from hcp Y (space group P6_3/mmc, ferromagnetic in SCAN, unlike the real metal), hcp Cd (space group P6_3/mmc), α-rhombohedral B (space group R-3m) and O₂ molecules.", "Magnetism: no moments survive from a start with parallel spins.", "Band gap (SCAN): 2.58 eV, indirect, from the zone-boundary point k = (0, 1, 0) to Γ. The least direct gap is 2.74 eV, at Γ. Here k is in the reciprocal axes of the conventional cell."]}, "run_times": {"this_calculation": ["VASP, SCAN single point (18 atoms, 24 k-points, spin-polarised, light settings): 7.9 min on 4 vCPUs (AMD EPYC).", "VASP, SCAN single point (18 atoms, 105 k-points): 3.6 min on 16 vCPUs (AMD EPYC).", "The learned potential PET-OMat, finite-difference Hessian to precondition DFT's relaxation (18 atoms): 11 s on 4 vCPUs (Intel Xeon).", "VASP, SCAN relaxation (18 atoms, 24 k-points, 5 steps): 7.5 min on 16 vCPUs (AMD EPYC).", "VASP, SCAN single point with band energies (18 atoms, 48 k-points, bands at 107 k-points): 9.1 min on 16 vCPUs (AMD EPYC).", "Together these used 5.9 vCPU-hours."]}}